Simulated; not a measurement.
{"formula": "Mg3Zr13", "space_group": "Amm2", "property": "relaxed structure and formation energy", "method": {"name": "r²SCAN", "program": "dft", "known_error": "On alloys and other crystals with few anions or none in our tests, it missed measured formation enthalpies by 0.05 eV per atom and volumes by 1.5% on average. Its competing phases and elements may have used any of our builds. Put on one zero, their energies agreed within 0.13 meV per atom in nine of ten, but about one magnetic run in fifty ended in another state."}, "notes": ["A learned potential took the relaxation's first steps, and DFT finished it. No distortion of lower symmetry was looked for, except any that an order of spins or orbitals brings, so the crystal may be unstable against one.", "The hull is built from a list of measured and predicted phases of these elements, in the same method. Most of those were relaxed by a learned potential and then loosely by DFT, which in a few left the potential's cell as it was.", "In our tests the cohesive energies of 22 transition metals missed by 0.4 eV per atom on average, and a compound carries its elements' errors in proportion.", "The states at the Fermi level are averaged over about 0.1 eV.", "A label such as Mg1 counts that element's sites, in the structure's order.", "The formation energy is relative to hcp Mg and ω-Zr (lower in r²SCAN than its usual form).", "Our list of phases has no other structure of this formula, so none was compared."], "structure": {"cell": {"a": 6.359, "b": 10.369, "c": 11.238}, "sites": [["Mg", "2a", 0, 0, 0], ["Mg", "4c", 0.2451, 0, 0.2319], ["Zr", "2a", 0, 0, 0.4854], ["Zr", "2b", 0.5, 0, 0.4886], ["Zr", "2b", 0.5, 0, 0.9835], ["Zr", "4c", 0.2561, 0, 0.7406], ["Zr", "4d", 0, 0.2387, 0.8382], ["Zr", "4e", 0.5, 0.2461, 0.3269], ["Zr", "8f", 0.2504, 0.2437, 0.5737]], "relaxed_in": "r²SCAN", "before_relaxation": {"source": "a calculated one from the Alexandria database", "space_group": "Amm2", "cell": {"a": 6.346, "b": 10.395, "c": 11.206}, "sites": [["Mg", "2a", 0, 0, 0], ["Mg", "4c", 0.245, 0, 0.2342], ["Zr", "2a", 0, 0, 0.4865], ["Zr", "2b", 0.5, 0, 0.4914], ["Zr", "2b", 0.5, 0, 0.9849], ["Zr", "4c", 0.254, 0, 0.7422], ["Zr", "4d", 0, 0.2407, 0.8385], ["Zr", "4e", 0.5, 0.2461, 0.3287], ["Zr", "8f", 0.2504, 0.2443, 0.5757]]}}, "values": {"formation_energy_eV_per_atom": 0.045, "energy_above_hull_meV_per_atom": 53, "cohesive_energy_eV_per_atom": 4.9, "band_gap_eV": 0.0, "states_at_fermi_level_per_eV_per_atom": 0.86, "unenhanced_sommerfeld_coefficient_mJ_per_K2_per_mol_of_atoms": 2.04, "density_g_per_cm3": 5.64, "volume_Å3_per_atom": 23.15, "magnetic_order": "none", "dimensions_of_bonding": 3, "is_polar": true, "nearest_neighbours_Å": {"Mg–Mg": 3.04, "Mg–Zr": 3.07, "Zr–Zr": 3.09}, "neighbours": {"Mg1": "2 Mg at 3.04 Å and 10 Zr at 3.07 to 3.34 Å [anticuboctahedron]", "Mg2": "3 Mg (1 at 3.04, 1 at 3.12 and 1 at 3.24 Å) and 9 Zr at 3.20 to 3.35 Å [anticuboctahedron]", "Zr1, Zr6 and Zr7": "10 Zr at 3.09 to 3.37 Å and 2 Mg at 3.20 to 3.25 Å [anticuboctahedron]", "Zr2": "10 Zr (6 at 3.13, 2 at 3.18 and 2 at 3.23 Å) and 2 Mg at 3.31 Å [anticuboctahedron]", "Zr3": "8 Zr (2 at 3.14, 2 at 3.17 and 4 at 3.26 Å) and 4 Mg (2 at 3.18 and 2 at 3.23 Å) [anticuboctahedron]", "Zr4": "11 Zr at 3.10 to 3.30 Å and 1 Mg at 3.34 Å [anticuboctahedron]", "Zr5": "3 Mg (1 at 3.07 and 2 at 3.35 Å) and 9 Zr at 3.09 to 3.37 Å [anticuboctahedron]"}, "lowest_mixture_of_other_formulas": [{"formula": "Zr", "share_of_atoms": 0.625}, {"formula": "MgZr", "space_group": "P4/nmm", "share_of_atoms": 0.375, "formation_energy_eV_per_atom": -0.023, "structure_is_from": "OQMD"}], "energy_above_that_mixture_meV_per_atom": 53}, "notes_on_the_results": {"notes": ["The relaxed crystal is itself among the listed phases, one from Alexandria.", "No lower state came from starting with parallel or opposed spins."]}, "run_times": {"relaxation_and_ground_state": ["The learned potential PET-MAD, first guess at the structure, which DFT may not use (16 atoms): 16 s on 4 vCPUs (Intel Xeon).", "r²SCAN single point, 3 runs (16 atoms): from 40 s (108 k-points, light settings) to 60 s (24 k-points, spin-polarised) on 4 vCPUs (Intel Xeon), summing to 2.4 min.", "r²SCAN single point, 19 runs: from 19 s (16 atoms, 96 k-points, spin-polarised, light settings) to 84 s (32 atoms, 54 k-points, spin-polarised, light settings) on 16 vCPUs (Intel Xeon), summing to 10 min.", "r²SCAN relaxation (16 atoms, 96 k-points, 7 steps): 53 s on 16 vCPUs (Intel Xeon).", "r²SCAN single point with band energies (16 atoms, 120 k-points, bands at 123 k-points): 34 s on 16 vCPUs (Intel Xeon).", "Together these used 3.4 vCPU-hours."]}}